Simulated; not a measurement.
{"formula": "Ta1.875Ru1.125N5", "space_group": "Cmcm", "property": "random alloy", "of": {"alloy": "(Ta1-xRux)3N5", "x": 0.375}, "method": {"name": "r²SCAN on a special quasirandom cell of 64 atoms, at 0 K and without the entropy of mixing", "program": "The DFT code, and icet 4.0 for the arrangement", "known_error": "We have no test on such alloys, and in our tests on eight alloys of two metals, the mixing energy missed the measured or fitted one by 17 meV per atom on average, and by 48 in Cu–Au."}, "notes": ["Ta and Ru differ by an odd number of valence electrons. The cell has no spin and no defect to compensate that, where a real alloy may trap or compensate its carriers.", "The distances are means over each shared site's 6 nearest atoms.", "Ru is spread evenly over 2 kinds of site, though real atoms may prefer one.", "The formation energy is relative to hcp Ru, bcc Ta and N₂ molecules."], "caution": "Some of these results are doubtful; see the notes after them.", "values": {"mixing_energy_meV_per_atom": 110.3, "interaction_parameter_eV_per_shared_site": 1.255, "formation_energy_eV_per_atom": -0.479, "density_g_per_cm3": 8.71, "volume_Å3_per_atom": 12.46, "volume_above_vegards_law_percent": 0.5, "mean_nearest_neighbour_distances_Å": {"Ta–N": 2.09, "Ru–N": 2.06}}, "structure": {"cell": {"a": 3.858, "b": 10.062, "c": 10.27}, "sites": [[{"Ta": 0.625, "Ru": 0.375}, "4c", 0, 0.1908, 0.25], [{"Ta": 0.625, "Ru": 0.375}, "8f", 0, 0.1353, 0.5632], ["N", "4c", 0, 0.7578, 0.25], ["N", "8f", 0, 0.0444, 0.121], ["N", "8f", 0, 0.3103, 0.0749]], "relaxed_in": "r²SCAN", "starting_structure": "one between the relaxed Ta3N5 and Ru3N5, both begun in the structure of Ta3N5, which is a measured one from the Crystallography Open Database"}, "ground_state": {"method": "r²SCAN", "program": "dft", "energy_above_hull_meV_per_atom": 321}, "notes_on_the_results": {"notes": ["One of its two starts of the spins gave no result, and may have been far lower, so its energies are only upper limits.", "The cell has no gap in r²SCAN, so HSE06 wasn't run.", "Among measured and predicted phases the hull is of Ta3N5 (Cmcm), solid N2 (Pa-3) and Ru, and lies 211 meV per atom below the end members in this structure, from which the mixing energy is taken.", "The mixing energy takes the end members on the cell's own k-points, and would be 110.3 meV per atom with them on their usual meshes. In our tests on small cells of metals, the k-points left errors of up to 4 meV per atom in the mixing energy.", "Neither end member was found to have moments, and the cell was calculated without spin. Another cell, which was started with parallel spins on Ru, gave no result.", "The structure is the supercell's average, in Ta3N5's symmetry, and the atoms lie up to 0.41 Å from its sites. A learned potential took the relaxation's first steps, and DFT finished it."]}, "run_times": {"this_property": ["r²SCAN single point, 3 runs (16 atoms): from 6 s (30 k-points) to 12 s (180 k-points) on 4 vCPUs (Intel Xeon), summing to 26 s.", "r²SCAN relaxation (16 atoms, 48 k-points, 7 steps): 10 s on 4 vCPUs (AMD EPYC 9R45).", "r²SCAN single point with band energies, 3 runs (16 atoms, 48 k-points): from 4 s (bands at 7 k-points) to 9 s (bands at 82 k-points) on 4 vCPUs, summing to 19 s.", "r²SCAN+SOC single point with band energies (16 atoms, 30 k-points, bands at 13 k-points): 34 s on 4 vCPUs (Intel Xeon Platinum 8488C).", "The learned potential PET-MAD, first guess at the structure, which DFT may not use (16 atoms): 11 s on 4 vCPUs (Intel Xeon).", "r²SCAN single point, 4 runs (16 atoms): from 6 s (180 k-points, light settings) to 10 s (80 k-points, spin-polarised) on 4 vCPUs (AMD EPYC), summing to 31 s.", "r²SCAN single point, 13 runs: from 5 s (16 atoms, 180 k-points, spin-polarised, light settings) to 86 s (64 atoms, 120 k-points) on 16 vCPUs, summing to 4.0 min.", "r²SCAN relaxation, 5 runs: from 4 s (16 atoms, 80 k-points, 5 steps) to 4.5 min (64 atoms, 60 k-points, 6 steps) on 16 vCPUs, summing to 5.3 min.", "r²SCAN single point with band energies (16 atoms, 288 k-points, bands at 240 k-points): 8 s on 16 vCPUs (AMD EPYC).", "The learned potential PET-OMat, relaxations of the shaken end members, with the choice of their supercell (64 atoms): 27 s on 4 vCPUs (AMD EPYC).", "icet and the learned potential PET-OMat, search for a special quasirandom structure, and its relaxation to start DFT from (64 atoms): 46 s on 4 vCPUs (AMD EPYC).", "r²SCAN relaxation, unconverged, 14 runs (64 atoms, 60 k-points): from 2.1 min (6 steps) to 27 min (spin-polarised, 6 steps) on 16 vCPUs, summing to 3.2 h.", "Together these used 54 vCPU-hours.", "Of these, the runs added for a random alloy's supercell (methods run: r²SCAN, a learned potential) used 54 vCPU-hours.", "A calculation may also rest on runs that weren't added for it.", "Its runs, timed or not, include those on its pure end members."]}}